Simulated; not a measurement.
{"formula": "C7H6ClNO5", "space_group": "P-1", "property": "spin–orbit splittings at the band edges", "method": {"name": "r²SCAN with spin–orbit coupling", "program": "dft", "known_error": "In our tests on 11 semiconductors with no atom heavier than tellurium, r²SCAN's split-off energies were typically 5% under the measured ones (in Carrier and Wei, arXiv:cond-mat/0403409), while its gaps are usually too narrow, and its spin splittings have had only one test against measurement (Sakano et al., arXiv:1205.3005)."}, "notes": ["The bands, and so the gap, were made self-consistent with spin–orbit coupling, with no atom moved.", "The crystal has an inversion, which with time reversal keeps every level twofold, so no band's spins are split.", "Coordinates of k are in the reciprocal axes of the conventional cell.", "The remaining notes are on the crystal's structure and ground state.", "In a crystal of molecules, the gap in r²SCAN+rVV10 was typically 35 to 45% narrower than by G₀W₀ in our tests."], "values": {"r²SCAN_gap_without_the_coupling_eV": 2.36, "r²SCAN_gap_with_the_coupling_eV": 2.36, "valence_top_at": "zone-boundary point k = (0.5, −0.5, 0)", "conduction_bottom_at": "zone-boundary point k = (0.5, 0, −0.5)", "valence_spin_splitting_meV": 0, "valence_spin_splitting_coefficient_α_eV_Å": 0, "conduction_spin_splitting_meV": 0, "conduction_spin_splitting_coefficient_α_eV_Å": 0}, "structure": {"cell": {"a": 7.098, "b": 7.848, "c": 8.328, "alpha": 116.76, "beta": 96.64, "gamma": 93.1}, "sites": [["C", "2i", 0.008, 0.0882, 0.3137], ["C", "2i", 0.0805, 0.4091, 0.6574], ["C", "2i", 0.0964, 0.7052, 0.4017], ["C", "2i", 0.1277, 0.8675, 0.5718], ["C", "2i", 0.1811, 0.205, 0.3775], ["C", "2i", 0.2225, 0.3626, 0.5485], ["C", "2i", 0.2559, 0.6593, 0.2928], ["H", "2i", 0.0185, 0.0343, 0.82], ["H", "2i", 0.2619, 0.9587, 0.6146], ["H", "2i", 0.3601, 0.4491, 0.5946], ["H", "2i", 0.3699, 0.3507, 0.9976], ["H", "2i", 0.3995, 0.1416, 0.9437], ["H", "2i", 0.4518, 0.7765, 0.2168], ["O", "2i", 0.2799, 0.0476, 0.0984], ["O", "2i", 0.297, 0.4959, 0.211], ["O", "2i", 0.3476, 0.812, 0.2985], ["O", "2i", 0.3899, 0.2318, 0.8936], ["O", "2i", 0.4918, 0.2363, 0.329], ["N", "2i", 0.328, 0.1606, 0.261], ["Cl", "2i", 0.1344, 0.6078, 0.8683]], "relaxed_in": "r²SCAN+rVV10", "starting_structure": "a measured one from the Crystallography Open Database"}, "ground_state": {"method": "r²SCAN+rVV10", "program": "dft", "energy_above_hull_meV_per_atom": 365, "magnetic_order": "none"}, "notes_on_the_results": {"notes": ["Without the coupling, neither edge is a threefold level that lies clear of the other bands, so no split-off energy is given.", "The remaining notes are on the crystal's structure and ground state.", "Its volume ends 6% smaller than in the measured structure from which it began. The calculation leaves out thermal and zero-point expansion."]}, "run_times": {"this_property": ["r²SCAN single point, 2 runs (40 atoms): 7 s (36 k-points) and 13 s (120 k-points) on 16 vCPUs (AMD EPYC).", "r²SCAN single point with band energies, 3 runs (40 atoms, 36 k-points): from 12 s (bands at 30 k-points) to 20 s (bands at 118 k-points) on 16 vCPUs (AMD EPYC), summing to 49 s.", "r²SCAN+SOC single point with band energies (40 atoms, 36 k-points, with a search for the band edges over many further k-points): 24 s on 16 vCPUs (AMD EPYC).", "Together these used 25 vCPU-minutes."]}}